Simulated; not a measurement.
{"fragment": "NiCl2", "formula": "NiCl2", "covered_by": "Cl*, 10 in the cell, or 8.7 a nm²", "face": "NiSi₂(111)", "about": "Part of a network of reactions for the thermal atomic layer deposition of NiSi2 on itself. The slab was cut from the crystal at rev-vdW-DF2's lattice (a = 5.437 Å), and is 10.9 Å thick, with its lowest 50% of atoms held and Si outermost. In rev-vdW-DF2 it had the lowest surface energy of 18 endings of 9 low-index faces that aren't polar, each in its smallest cell, at chemical potentials midway between those of the film's equilibria with its two neighbouring solids. In rev-vdW-DF2's tests of this slab with Cl, CO and an adatom, a finer k-mesh than the energies' moved an energy of adsorption by up to 0.02 eV (2.5%), a wider cell (where the site was the same) by 0.009 eV (1.1%), and more held layers by 0.01 eV (1.2%), where the percentages are of those energies' mean size.", "method": "Plane-wave PAW DFT in our DFT code. rev-vdW-DF2 made the structures and vibrations, from starts that learned potentials proposed, and r²SCAN+rVV10, optB88-vdW and RPBE are single points on those structures. optB88-vdW is close kin to rev-vdW-DF2, so their agreement shows little. RPBE has no dispersion, so it binds large fragments too weakly, to the slab and to each other. A star marks what is adsorbed. Energies are electronic, with no zero-point energy unless they say so. PET-MAD ran with D3 dispersion. The slab is Ni36Si72, with its lowest 54 atoms held, in a cell of 1.15 nm² by 30 Å, with a dipole correction. Its k-mesh is 2×2 shifted for structures and 3×3 shifted for energies, which are extrapolated from a Gaussian smearing of 0.2 eV. Each energy had a search for lower electronic states. rev-vdW-DF2's also tested for a magnet, and the other methods have spin only where it found one. In a bond or a structure the slab's atoms are marked (s) and the layer's (l), and z is from the slab's highest atom under the layer alone. Atoms count as bonded within 1.22 times the sum of their covalent radii plus 0.1 Å, and hollows of different stacking aren't told apart. Wavenumbers are with the slab held still, so by the reduced mass the stretch of a bond to one of its atoms is too low, by up to about half where that atom is much the lighter. The layer is held still too, so the stretch of a heavy atom's bond to one of its light atoms can be several times too low. The layer's copies are spectators, and whatever the equation names is added to them. Every structure has that same count, which stay whole on the slab but are arranged anew, and its energy is taken against the layer alone, as its own search arranged it, which needn't be the lowest way. What is added can squeeze the spectators into the rest of a small cell, which can cost more than on a wide face at this coverage. Only a metal atom that is added, bare or in a complex, may bond to spectators, and not if one of its ligands is their like. Any other bond to one counts as another species, and so as another step. Whether such a layer would form, or last at a process's temperature, isn't tested here.", "the_layer_alone_in_rev-vdW-DF2": {"copies_by_their_bonds": {"Cl to 1 Si": 9, "Cl to 1 Ni and 1 Si": 1}, "it_rebuilds_the_face": "It moves atoms of the slab by up to about 1.0 Å."}, "known_errors": ["Against 9 binding energies of H, O and small molecules on Ru, Rh and Ir, derived from measurements, the mean absolute error was 0.33 eV (29% of the mean size) in rev-vdW-DF2, 0.49 (43%) in r²SCAN+rVV10, 0.33 (29%) in optB88-vdW and 0.29 (25%) in RPBE. In rev-vdW-DF2, all of them were too strong. RPBE's error is mostly that of NH₃ and two alkanes, which it binds too weakly or not at all. In rev-vdW-DF2, 7 differences between them of over 0.2 eV (0.61 on average) were 25% off, and 100% had the right sign. So rev-vdW-DF2 missed our pass mark (0.2 eV and 25%, with differences under 50% off and 85% right in sign). Trends between faces are barely tested. No measured case had a halogen, a precursor or a large ligand, or was on Mo or a compound.", "In all 26 whole reactions that were checked against tabulated enthalpies (of metal halides, carbonyls and RuO₄), all four methods put the way from the gaseous precursor to the film too far uphill, by a mean 1.6 to 1.9 eV a molecule (47% to 57% of the mean size). Their spread doesn't show this error, and how it's shared among the steps is unknown.", "That check is of clean faces. Among spectators only two values were checked, water's binding among O on Ru and CO's barrier to burning among O on Rh (with 0.44 of a layer, against the measured 0.5), and the mean absolute error was 0.18 eV (20% of the mean size) in rev-vdW-DF2, 0.33 (37%) in r²SCAN+rVV10, 0.18 (21%) in optB88-vdW and 0.27 (30%) in RPBE. These are too few for a pass.", "A lower arrangement may exist. A fragment that is no step's reactant has seldom had such a start.", "Of 161 random states and tops on covered faces, a search twice as long from another seed found one lower by over 0.1 eV for 29 (18%), by 1.12 eV at most, and only a higher one for 25. It found one for 1 of the 2 that had none.", "In 14 random cases with no spin in the narrower cells, VASP's r²SCAN+rVV10 gave the saddles' heights over their two ends within 0.008 eV of this program's on average (1.0% of their mean size), and 0.04 eV at worst."], "search": "The learned potential PET-MAD relaxed 112 starts, and then 128 changes to the lowest. The starts brought the free molecule down onto the layer or into a hole in it, or took its poses from the clean face, so a lower form may lie behind a barrier. Some were set aside, as it bonded to a spectator (78 starts); a spectator rose out of contact with the slab (3 starts); one of the slab's atoms left its site (1 start). Another learned potential relaxed the lowest again. DFT relaxed 6 of the proposed structures.", "reaction": "NiCl2(g) → NiCl2*", "its_energy_eV": {"covered": {"rev-vdW-DF2": -0.91, "r²SCAN+rVV10": -0.39, "optB88-vdW": -0.82, "RPBE": 1.29, "range": "2.20 eV, 258% of their mean size (0.52 eV without RPBE)", "signs": "differ, but only by RPBE's"}, "clean": {"rev-vdW-DF2": -3.18, "r²SCAN+rVV10": -2.77, "optB88-vdW": -3.18, "RPBE": -2.14}}, "rise_from_the_clean_face_eV": {"rev-vdW-DF2": 2.27, "r²SCAN+rVV10": 2.38, "optB88-vdW": 2.36, "RPBE": 3.43, "range": "1.16 eV, 44% of their mean size (0.11 eV without RPBE)", "signs": "agree"}, "in_rev-vdW-DF2": {"bonded": "Ni to 3 Ni and 4 Si; Cl to 1 Si; Cl to 1 Ni and 1 Si", "bonded_on_the_clean_face": "Ni to 1 Ni and 2 Si; Cl to 1 Si (×2)", "bonds_to_the_slab_Å": {"Ni1–Si(s)": [2.17, 2.21, 2.37, 2.41], "Ni1–Ni(s)": [2.48, 2.58, 2.66], "Cl2–Si(s)": [2.19], "Cl3–Si(s)": [2.34], "Cl3–Ni(s)": [2.4]}, "own_bonds_Å": {"Ni1–Cl2": 2.42, "Ni1–Cl3": 2.26}, "bader_charge_e": -1.27, "bader_charges_e": {"Ni1": -0.15, "Cl2": -0.61, "Cl3": -0.52}, "work_function_eV": {"the_layer_alone": 5.73, "with_it": 5.58}, "to_the_nearest_spectators_Å": ["Cl2–Cl(l) 3.04", "Cl3–Cl(l) 3.04", "Cl3–Cl(l) 3.07"], "structure_Å": "Ni1 0.00 0.00 -0.15; Cl2 1.22 0.45 1.89; Cl3 -2.00 -0.36 0.84; Si(s) 0.19 0.10 -2.31; Ni(s) -1.75 -1.28 -1.37; Ni(s) 2.15 -0.91 -1.43; Ni(s) 0.42 2.31 -1.22; Si(s) 0.35 -2.32 -0.50; Si(s) -1.59 1.80 0.04; Si(s) 1.98 0.98 -0.10; Cl(l) 3.74 1.75 0.79; Cl(l) -3.93 -2.62 1.49; Cl(l) -1.56 2.44 2.02"}, "doubts": ["Some of these results are doubtful; see the notes after them."], "notes_on_the_results": {"doubts": ["NiCl2*, with the layer, moves an atom of the slab by about 1.09 Å, so it doesn't simply lie on the face as that was cut.", "On PET-MAD 18 of 48 starts of NiCl2* on the clean face broke up, so it may split as it lands. Its state is only the lowest that stayed whole."]}, "run_times": ["a search for a fragment's layers with the learned potential PET-MAD (126 atoms): 3,204 s on 16 vCPUs (AMD EPYC).", "anneals by molecular dynamics, and relaxations with a learned potential, and not DFT (118 atoms): 46 s on one shared H100.", "relaxations with a learned potential, and not DFT, 2 runs (118 to 121 atoms): 1 to 2 s each on one shared H100.", "rev-vdW-DF2 relaxation of a slab in our DFT code, 9 runs (118 to 121 atoms): 81 to 462 s each on 16 vCPUs (AMD EPYC, Intel Xeon).", "rev-vdW-DF2 single point on a slab in our DFT code, with a search for lower electronic states, 4 runs (118 to 121 atoms): 28 to 426 s each on 16 vCPUs (AMD EPYC).", "a search for a fragment's poses with the learned potential PET-MAD (111 atoms): 668 s on 16 vCPUs (AMD EPYC).", "a search for a fragment's poses among spectators with the learned potential PET-MAD (121 atoms): 1,495 s on 16 vCPUs (AMD EPYC).", "r²SCAN+rVV10 single point on a slab in our DFT code, with a search for lower electronic states, 2 runs (118 to 121 atoms): 213 to 495 s each on 16 vCPUs (AMD EPYC, Intel Xeon).", "optB88-vdW single point on a slab in our DFT code, with a search for lower electronic states, 2 runs (118 to 121 atoms): 86 to 100 s each on 16 vCPUs (AMD EPYC, Intel Xeon).", "RPBE single point on a slab in our DFT code, with a search for lower electronic states, 2 runs (118 to 121 atoms): 67 to 108 s each on 16 vCPUs (Intel Xeon).", "rev-vdW-DF2 force constants of an adsorbate by finite differences in our DFT code (121 atoms): 335 s on 16 vCPUs (AMD EPYC)."]}